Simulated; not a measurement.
{"conductor": "ScAl (CsCl type)", "space_group": "Pm-3m (221)", "shape": "a free-standing wire along [100]", "atoms_in_the_bare_cut's_repeat": "Al4Sc4", "nominal_diameter_nm_at_r²SCAN's_lattice": 0.76, "series": ["The wires of ScAl (CsCl type) along [100]", "Conductors' bare wires of about 0.8 nm in diameter"], "about": "The ballistic conductance counts the channels that are open along the current, with the atoms at rest. It's the most that this perfect periodic structure could pass, with ideal contacts, and isn't a resistivity: a real line conducts far less once it's longer than a mean free path, and roughness can scatter its surface's states most.", "method": "Plane-wave PAW DFT in VASP, in r²SCAN, PBEsol and RPBE, at 450 eV, with the datasets Al and Sc_sv, about 11 Å of vacuum and no dipole correction. The structure is r²SCAN's, and in PBEsol and RPBE it's scaled evenly to that method's own bulk volume, without being relaxed again. The self-consistent run, which gives the work function, has a Gaussian smearing of 0.06 eV, and k-points that span 60 Å or more. In its fixed potential we took the bands and their slopes at 85 k-points in r²SCAN, on a mesh that is 7 times as fine near the Fermi level. Our own script then continued each level linearly across its cell of that mesh, found the chemical potential at 300 K, and averaged the number of open channels over the electrons' energies. The bulk's values are calculated likewise, along the same direction. The nominal diameter and cross-section are those of a cylinder that holds the conductor's atoms at the bulk's mean volume for an atom. The excess energy is at 0 K, over as much of the bulk crystal as its atoms make. 1 fΩ m² is 10⁻¹⁵ Ω m², and one quantum is 77.5 µS.", "structure_found_by": "Of the round cuts of about this diameter through the crystal, we took the one that breaks the fewest bonds for its girth and keeps near the formula, by a count of bonds and not by DFT. It keeps r²SCAN's bulk lattice along its axis, in the shortest repeat. PBEsol relaxed all its atoms, both as cut and from a shaken start with no symmetry. The shaken one ended no lower, to within 5 meV, so r²SCAN then relaxed the other. Longer repeats and other packings weren't searched, so it needn't be the lowest form, and a real wire might reconstruct or break up. r²SCAN's relaxation has 0.1 eV of smearing, and k-points that span 80 Å or more. With those it also tried a start with parallel moments and one with mixed signs. The cell is 0.060 eV lower with moments, so it was relaxed again with them, and the other methods start from those. Each method's final run also started from larger moments, whose state is taken, with no further relaxation, if it's over 3 meV lower. r²SCAN was also searched again with its final run's settings, from parallel and mixed moments, and the lowest settled state is taken if it's over 3 meV lower, in that method alone and with no further relaxation. Another magnetic order may be lower still.", "tests": "Our sums gave free electrons' exact conductance within 1% in one, two and three dimensions, but they can miscount at a node or a small gap, usually upwards, unless the mesh there is very fine. Several metals' bulk conductances are within about 1% of those that a second code, our DFT code, gave by another method, and CoSi's and CuAl2's within 3%. A finer mesh moved most tested bulks' by at most about 1%. In six wires, of Cu, Ru, Mo, NiAl, CoSi and NbAs, a cutoff of 600 eV, 5 Å more vacuum or denser k-points in the self-consistent run moved r²SCAN's conductance by at most 1.3%, its excess energy by 0.2% and its work function by 0.09 eV (2%). Two other settings matter more. ", "lab_check": "The conductance hasn't been checked against measurements. The work functions missed our check, on 24 clean faces of ten elements, in films of 1.5 nm or more, against Derry, Kern and Worth's recommended values (as arXiv:1902.07811 quotes them). On average r²SCAN's were 0.28 eV (5.9%) off, PBEsol's 0.20 eV (4.2%) and RPBE's 0.41 eV (8.7%), mostly too low, where our mark was 5%. Their changes between faces were 38 to 43% off, against a mark of 35%, though about 89% had the right sign.", "doubts": ["Some of these results are doubtful; see the notes after them."], "results": {"r²SCAN": {"ballistic_conductance_along": {"[100]": {"in_quanta_of_2e2_over_h": 2.36, "per_area_of_the_cross_section_per_fOhm_m2": 0.403, "the_bulk's_per_fOhm_m2": 0.379, "over_the_bulk's": 1.06, "quanta_with_the_chemical_potential_shifted_by_eV": {"-0.2": 2.7, "-0.1": 1.27, "+0.1": 3.08, "+0.2": 3.2}, "percent_in_the_up_spin": 58, "conductivity_over_the_bulk's_if_all_states_had_one_lifetime": 0.743}}, "density_of_states_at_the_chemical_potential_per_eV_and_atom_of_the_conductor": 0.536, "the_bulk's_density_of_states": 0.358, "work_function_eV": 3.66, "excess_energy_eV_per_atom": 1.002, "excess_energy_per_nominal_surface_J_m2": 1.59, "moments_in_the_atoms'_spheres_muB": {"least": 0.0, "most": 0.2, "sum": 0.69}}, "PBEsol": {"lengths_scaled_by": 0.992, "ballistic_conductance_along": {"[100]": {"in_quanta_of_2e2_over_h": 3.24, "per_area_of_the_cross_section_per_fOhm_m2": 0.56, "the_bulk's_per_fOhm_m2": 0.372, "over_the_bulk's": 1.5, "quanta_with_the_chemical_potential_shifted_by_eV": {"-0.2": 1.81, "-0.1": 3.25, "+0.1": 3.5, "+0.2": 3.65}, "percent_in_the_up_spin": 47, "conductivity_over_the_bulk's_if_all_states_had_one_lifetime": 0.972}}, "density_of_states_at_the_chemical_potential_per_eV_and_atom_of_the_conductor": 0.856, "the_bulk's_density_of_states": 0.38, "work_function_eV": 3.65, "excess_energy_eV_per_atom": 1.04, "excess_energy_per_nominal_surface_J_m2": 1.68, "moments_in_the_atoms'_spheres_muB": {"least": 0.0, "most": 0.15, "sum": 0.45}}, "RPBE": {"lengths_scaled_by": 1.011, "ballistic_conductance_along": {"[100]": {"in_quanta_of_2e2_over_h": 2.98, "per_area_of_the_cross_section_per_fOhm_m2": 0.496, "the_bulk's_per_fOhm_m2": 0.379, "over_the_bulk's": 1.31, "quanta_with_the_chemical_potential_shifted_by_eV": {"-0.2": 2.23, "-0.1": 3.24, "+0.1": 3.13, "+0.2": 3.34}, "percent_in_the_up_spin": 49, "conductivity_over_the_bulk's_if_all_states_had_one_lifetime": 0.859}}, "density_of_states_at_the_chemical_potential_per_eV_and_atom_of_the_conductor": 0.792, "the_bulk's_density_of_states": 0.407, "work_function_eV": 3.55, "excess_energy_eV_per_atom": 0.875, "excess_energy_per_nominal_surface_J_m2": 1.36, "moments_in_the_atoms'_spheres_muB": {"least": 0.0, "most": 0.15, "sum": 0.43}}}, "agreement_on_the_conductance_per_area": {"[100]": {"range_across_methods_as_percent_of_their_mean": 32, "it_is": "above the bulk's in every method"}}, "inside_the_wire": {"about": "In r²SCAN. The shares of the conductance along [100] weigh each state by its projections on the atoms' spheres, which favour d orbitals.", "a_bond_joins_atoms_of_the_ideal_cut_within_A": 3.51, "percent_of_the_bulk's_bonds_lost": 38, "mean_change_in_a_bond's_length_percent": -0.7, "widest_distance_across_between_nuclei_A": 6.0, "percent_of_atoms_that_lost_a_bond": 100, "percent_of_the_conductance_on_those": 100}, "structure_in_r²SCAN": {"repeat_A": [[3.3735, 0.0, 0.0]], "currents'_directions": {"[100]": [1.0, 0.0, 0.0]}, "atoms_A": [["Al", 0.0, 4.45, 7.516], ["Sc", 1.687, 2.521, 9.177], ["Sc", 1.687, 6.379, 9.177], ["Sc", 1.687, 2.918, 5.532], ["Sc", 1.687, 5.982, 5.532], ["Al", 0.0, 4.45, 10.399], ["Al", 0.0, 7.452, 7.164], ["Al", 0.0, 1.448, 7.164]], "their_moments_muB": [0.0, 0.13, 0.13, 0.2, 0.2, 0.01, 0.01, 0.01]}, "notes_on_the_results": {"doubts": ["It has moments in r²SCAN, unlike the bulk in these runs. r²SCAN tends to overestimate a metal's moments, so they may be too large or spurious.", "In r²SCAN a start from larger moments didn't settle or gave no result."]}, "run_times": ["r²SCAN relaxation of a bulk crystal, in VASP, 2 runs (2 atoms): 13 to 19 s each on 16 vCPUs (AMD EPYC, Intel Xeon).", "r²SCAN bands of a bulk crystal, in VASP (2 atoms): 175 s on 16 vCPUs (Intel Xeon).", "PBEsol relaxation of a bulk crystal, in VASP, 2 runs (2 atoms): 6 to 12 s each on 16 vCPUs (AMD EPYC, Intel Xeon).", "PBEsol bands of a bulk crystal, in VASP (2 atoms): 83 s on 16 vCPUs (AMD EPYC).", "RPBE relaxation of a bulk crystal, in VASP, 2 runs (2 atoms): 6 to 14 s each on 16 vCPUs (AMD EPYC, Intel Xeon).", "RPBE bands of a bulk crystal, in VASP (2 atoms): 83 s on 16 vCPUs (Intel Xeon).", "PBEsol relaxation of a wire, in VASP, 2 runs (8 atoms): 143 to 166 s each on 16 vCPUs (Intel Xeon).", "r²SCAN relaxation of a wire, in VASP, 2 runs (8 atoms): 207 to 499 s each on 16 vCPUs (AMD EPYC).", "r²SCAN single point of a wire, in VASP, 5 runs (8 atoms): 390 to 2,052 s each on 16 vCPUs (AMD EPYC, Intel Xeon).", "r²SCAN bands of a wire, in VASP (8 atoms): 1,014 s on 16 vCPUs (AMD EPYC).", "r²SCAN single point of a bulk crystal, in VASP (2 atoms): 26 s on 16 vCPUs (AMD EPYC).", "PBEsol bands of a wire, in VASP (8 atoms): 614 s on 16 vCPUs (Intel Xeon).", "PBEsol single point of a wire, in VASP (8 atoms): 132 s on 16 vCPUs (Intel Xeon).", "PBEsol single point of a bulk crystal, in VASP (2 atoms): 15 s on 16 vCPUs (AMD EPYC).", "RPBE bands of a wire, in VASP (8 atoms): 866 s on 16 vCPUs (AMD EPYC).", "RPBE single point of a wire, in VASP (8 atoms): 110 s on 16 vCPUs (AMD EPYC).", "RPBE single point of a bulk crystal, in VASP (2 atoms): 12 s on 16 vCPUs (AMD EPYC)."]}